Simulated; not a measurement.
{"formula": "ZrTiTe3", "space_group": "P2_1/m", "property": "relaxed structure and formation energy", "method": {"name": "r²SCAN+rVV10", "program": "dft", "known_error": "On compounds with a large volume per atom in our tests, it missed measured formation enthalpies by 0.06 eV per atom and volumes by 1.7% on average. Its competing phases and elements may have used any of our builds. Put on one zero, their energies agreed within 0.13 meV per atom in nine of ten, but about one magnetic run in fifty ended in another state."}, "notes": ["A learned potential took the relaxation's first steps, and DFT finished it. No distortion of lower symmetry was looked for, except any that an order of spins or orbitals brings, so the crystal may be unstable against one.", "The values with spin–orbit coupling rest on a further run, with no atom moved and the spins started along c. All the others leave it out.", "The hull is built from a list of measured and predicted phases of these elements, in the same method. Most of those were relaxed by a learned potential and then loosely by DFT, which in a few left the potential's cell as it was.", "In our tests the cohesive energies of 22 transition metals missed by 0.4 eV per atom on average, and a compound carries its elements' errors in proportion.", "The states at the Fermi level are averaged over about 0.1 eV.", "A label such as Te1 counts that element's sites, in the structure's order.", "The formation energy is relative to ω-Zr (lower in r²SCAN+rVV10 than its usual form), ω-Ti (lower in r²SCAN+rVV10 than its usual form) and trigonal Te.", "Our list of phases has no other structure of this formula, so none was compared.", "r²SCAN+rVV10 can give a metal moments that are too large, or that the real one lacks, and can choose the wrong order."], "caution": "Some of these results are doubtful; see the notes after them.", "structure": {"cell": {"a": 7.026, "b": 3.917, "c": 10.01, "beta": 103.97}, "sites": [["Zr", "2e", 0.2262, 0.25, 0.0007], ["Ti", "2e", 0.3793, 0.25, 0.3602], ["Te", "2e", 0.5161, 0.25, 0.8227], ["Te", "2e", 0.7612, 0.25, 0.4974], ["Te", "2e", 0.9829, 0.25, 0.192]], "relaxed_in": "r²SCAN+rVV10", "before_relaxation": {"source": "a calculated one from the Alexandria database", "space_group": "P2_1/m", "cell": {"a": 7.099, "b": 3.894, "c": 10.041, "beta": 104.38}, "sites": [["Zr", "2e", 0.2226, 0.25, 0.0025], ["Ti", "2e", 0.3769, 0.25, 0.3548], ["Te", "2e", 0.5124, 0.25, 0.8227], ["Te", "2e", 0.7573, 0.25, 0.4962], ["Te", "2e", 0.9855, 0.25, 0.1955]]}}, "values": {"formation_energy_eV_per_atom": -0.973, "energy_above_hull_meV_per_atom": 17, "cohesive_energy_eV_per_atom": 4.65, "band_gap_eV": 0.0, "states_at_fermi_level_per_eV_per_atom": 0.41, "unenhanced_sommerfeld_coefficient_mJ_per_K2_per_mol_of_atoms": 0.96, "density_g_per_cm3": 6.48, "volume_Å3_per_atom": 26.73, "magnetic_order": "antiferromagnetic", "kind_of_order_is_decided_in_this_method": false, "net_moment_μB_per_formula_unit": 0.0, "formation_energy_with_spin_orbit_eV_per_atom": -0.966, "band_gap_with_spin_orbit_eV": 0.0, "states_at_fermi_level_with_spin_orbit_per_eV_per_atom": 0.41, "dimensions_of_bonding": 3, "is_polar": false, "nearest_neighbours_Å": {"Ti–Te": 2.7, "Zr–Te": 2.86}, "neighbours": {"Zr": "6 Te at 2.86 to 3.01 Å, 1 Ti at 3.50 Å and 2 Zr at 3.73 Å [ZrTe₆ octahedron, angles 83 to 99°]", "Ti": "6 Te (1 at 2.70, 2 at 2.74 and 3 at 2.89 Å), 1 Zr at 3.50 Å and 2 Ti at 3.50 Å [TiTe₆ octahedron, angles 83 to 100°]", "Te1": "2 Ti at 2.89 Å and 3 Zr (2 at 2.95 and 1 at 3.01 Å)", "Te2": "3 Ti (1 at 2.70 and 2 at 2.74 Å)", "Te3": "3 Zr (1 at 2.86 and 2 at 2.89 Å) and 1 Ti at 2.89 Å"}, "lowest_mixture_of_other_formulas": [{"formula": "Zr4TiTe8", "space_group": "C2/m", "share_of_atoms": 0.65, "formation_energy_eV_per_atom": -1.052, "structure_is_by_analogy": true}, {"formula": "Ti3Te4", "space_group": "C2/m", "share_of_atoms": 0.35, "formation_energy_eV_per_atom": -0.875, "structure_is_from": "the Materials Project"}], "energy_above_that_mixture_meV_per_atom": 17}, "notes_on_the_results": {"notes": ["Through its 6 Te, Zr shares a face with 1 Ti, edges with 6 Zr, and corners with 6 Ti. Through its 6 Te, Ti shares a face with 1 Zr, edges with 4 Ti, and corners with 6 Zr.", "The magnetic order is undecided, since the lowest states are too close to rank with confidence."]}, "run_times": {"relaxation_and_ground_state": ["The learned potential PET-MAD, first guess at the structure, which DFT may not use (10 atoms): 12 s on 4 vCPUs (Intel Xeon).", "r²SCAN+rVV10 single point, 3 runs (10 atoms): from 16 s (120 k-points, light settings) to 59 s (36 k-points, spin-polarised) on 4 vCPUs, summing to 2.0 min.", "r²SCAN+rVV10 single point, 14 runs (spin-polarised): from 5 s (10 atoms, 120 k-points, light settings) to 91 s (20 atoms, 60 k-points, light settings) on 16 vCPUs, summing to 5.6 min.", "r²SCAN+rVV10 relaxation, 2 runs (spin-polarised): 24 s (10 atoms, 144 k-points, 7 steps) and 72 s (20 atoms, 168 k-points, 6 steps) on 16 vCPUs (AMD EPYC).", "r²SCAN+rVV10 single point, 3 runs (spin-polarised, light settings): from 83 s (20 atoms, 60 k-points) to 2.0 min (10 atoms, 120 k-points) on 16 vCPUs, summing to 5.1 min.", "r²SCAN+rVV10 single point with band energies (20 atoms, 168 k-points, bands at 140 k-points, spin-polarised): 63 s on 16 vCPUs (AMD EPYC).", "r²SCAN+rVV10 single point with density of states (20 atoms, 42 k-points, 336-point k-mesh for the density of states, spin-polarised): 28 s on 16 vCPUs (AMD EPYC).", "r²SCAN+rVV10+SOC single point with density of states (20 atoms, 42 k-points, 336-point k-mesh for the density of states): 4.7 min on 16 vCPUs (Intel Xeon).", "Together these used 5.1 vCPU-hours."]}}